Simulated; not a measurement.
{"formula": "C19H16ClNO2", "space_group": "P-1", "property": "electric field gradients and quadrupole couplings", "method": {"name": "r²SCAN+rVV10", "program": "dft", "known_error": "In our tests on 74 crystals, 83 quadrupole couplings of various elements lay typically 10% from the measured ones, and within 25% four times in five, though small ones can be far off."}, "notes": ["The gradients are for atoms at rest. Vzz is the tensor's principal value of largest size. A coupling is the size of eQVzz/h, for the isotope's tabulated quadrupole moment Q (Stone, IAEA, INDC(NDS)-0833, 2021). A site's number counts its element's sites in the structure's order.", "Our tests had no ²H, and no ¹⁴N in a molecule. Where water or a CH₃, NH₃ or NH₄ group turns, a measured coupling is an average, and can be far smaller.", "The remaining notes are on the crystal's structure and ground state.", "In a crystal of molecules, the gap in r²SCAN+rVV10 was typically 35 to 45% narrower than by G₀W₀ in our tests."], "caution": "Some of these results are doubtful; see the notes after them.", "values": {"sites": {"C1": {"Vzz_1e21_V_per_m2": 5.11, "asymmetry": 0.15}, "C2": {"Vzz_1e21_V_per_m2": 0.64, "asymmetry": 0.25}, "C3": {"Vzz_1e21_V_per_m2": 0.89, "asymmetry": 0.58}, "C4": {"Vzz_1e21_V_per_m2": -3.29, "asymmetry": 0.99}, "C5": {"Vzz_1e21_V_per_m2": 3.16, "asymmetry": 0.28}, "C6": {"Vzz_1e21_V_per_m2": 2.83, "asymmetry": 0.18}, "C7": {"Vzz_1e21_V_per_m2": 1.54, "asymmetry": 0.84}, "C8": {"Vzz_1e21_V_per_m2": 3.19, "asymmetry": 0.07}, "C9": {"Vzz_1e21_V_per_m2": 2.53, "asymmetry": 0.71}, "C10": {"Vzz_1e21_V_per_m2": 3.26, "asymmetry": 0.16}, "C11": {"Vzz_1e21_V_per_m2": 2.95, "asymmetry": 0.18}, "C12": {"Vzz_1e21_V_per_m2": 2.41, "asymmetry": 0.13}, "C13": {"Vzz_1e21_V_per_m2": 2.25, "asymmetry": 0.63}, "C14": {"Vzz_1e21_V_per_m2": 2.84, "asymmetry": 0.39}, "C15": {"Vzz_1e21_V_per_m2": 2.42, "asymmetry": 0.19}, "C16": {"Vzz_1e21_V_per_m2": -3.55, "asymmetry": 0.76}, "C17": {"Vzz_1e21_V_per_m2": 3.34, "asymmetry": 0.02}, "C18": {"Vzz_1e21_V_per_m2": 2.8, "asymmetry": 0.18}, "C19": {"Vzz_1e21_V_per_m2": 3.0, "asymmetry": 0.18}, "H1": {"Vzz_1e21_V_per_m2": 2.77, "asymmetry": 0.03, "isotope": "2H", "quadrupole_coupling_size_MHz": 0.192, "highest_NQR_line_MHz": 0.145}, "H2": {"Vzz_1e21_V_per_m2": 2.78, "asymmetry": 0.04, "isotope": "2H", "quadrupole_coupling_size_MHz": 0.192, "highest_NQR_line_MHz": 0.146}, "H3": {"Vzz_1e21_V_per_m2": 2.6, "asymmetry": 0.08, "isotope": "2H", "quadrupole_coupling_size_MHz": 0.18, "highest_NQR_line_MHz": 0.138}, "H4": {"Vzz_1e21_V_per_m2": 2.81, "asymmetry": 0.03, "isotope": "2H", "quadrupole_coupling_size_MHz": 0.194, "highest_NQR_line_MHz": 0.147}, "H5": {"Vzz_1e21_V_per_m2": 2.84, "asymmetry": 0.03, "isotope": "2H", "quadrupole_coupling_size_MHz": 0.196, "highest_NQR_line_MHz": 0.148}, "H6": {"Vzz_1e21_V_per_m2": 2.89, "asymmetry": 0.06, "isotope": "2H", "quadrupole_coupling_size_MHz": 0.199, "highest_NQR_line_MHz": 0.153}, "H7": {"Vzz_1e21_V_per_m2": 2.75, "asymmetry": 0.09, "isotope": "2H", "quadrupole_coupling_size_MHz": 0.19, "highest_NQR_line_MHz": 0.147}, "H8": {"Vzz_1e21_V_per_m2": 2.79, "asymmetry": 0.03, "isotope": "2H", "quadrupole_coupling_size_MHz": 0.193, "highest_NQR_line_MHz": 0.146}, "H9": {"Vzz_1e21_V_per_m2": 2.84, "asymmetry": 0.04, "isotope": "2H", "quadrupole_coupling_size_MHz": 0.196, "highest_NQR_line_MHz": 0.149}, "H10": {"Vzz_1e21_V_per_m2": 2.81, "asymmetry": 0.03, "isotope": "2H", "quadrupole_coupling_size_MHz": 0.194, "highest_NQR_line_MHz": 0.147}, "H11": {"Vzz_1e21_V_per_m2": 2.88, "asymmetry": 0.06, "isotope": "2H", "quadrupole_coupling_size_MHz": 0.199, "highest_NQR_line_MHz": 0.152}, "H12": {"Vzz_1e21_V_per_m2": 2.78, "asymmetry": 0.07, "isotope": "2H", "quadrupole_coupling_size_MHz": 0.192, "highest_NQR_line_MHz": 0.147}, "H13": {"Vzz_1e21_V_per_m2": 2.86, "asymmetry": 0.07, "isotope": "2H", "quadrupole_coupling_size_MHz": 0.198, "highest_NQR_line_MHz": 0.152}, "H14": {"Vzz_1e21_V_per_m2": 2.86, "asymmetry": 0.03, "isotope": "2H", "quadrupole_coupling_size_MHz": 0.198, "highest_NQR_line_MHz": 0.15}, "H15": {"Vzz_1e21_V_per_m2": 2.84, "asymmetry": 0.06, "isotope": "2H", "quadrupole_coupling_size_MHz": 0.197, "highest_NQR_line_MHz": 0.15}, "H16": {"Vzz_1e21_V_per_m2": 2.9, "asymmetry": 0.05, "isotope": "2H", "quadrupole_coupling_size_MHz": 0.2, "highest_NQR_line_MHz": 0.153}, "O1": {"Vzz_1e21_V_per_m2": 15.2, "asymmetry": 0.35, "isotope": "17O", "quadrupole_coupling_size_MHz": 9.38, "highest_NQR_line_MHz": 2.75}, "O2": {"Vzz_1e21_V_per_m2": -14.8, "asymmetry": 0.03, "isotope": "17O", "quadrupole_coupling_size_MHz": 9.14, "highest_NQR_line_MHz": 2.74}, "N": {"Vzz_1e21_V_per_m2": -9.16, "asymmetry": 0.19, "isotope": "14N", "quadrupole_coupling_size_MHz": 4.53, "highest_NQR_line_MHz": 3.61}, "Cl": {"Vzz_1e21_V_per_m2": 34.8, "asymmetry": 0.12, "Vzz_axis": "towards a neighbouring C", "isotope": "35Cl", "quadrupole_coupling_size_MHz": 68.8, "highest_NQR_line_MHz": 34.5}}}, "structure": {"cell": {"a": 7.953, "b": 10.059, "c": 10.48, "alpha": 109.2, "beta": 103.17, "gamma": 95.22}, "sites": [["C", "2i", 0.0174, 0.2839, 0.4019], ["C", "2i", 0.0494, 0.8751, 0.6545], ["C", "2i", 0.1336, 0.7096, 0.2877], ["C", "2i", 0.1781, 0.4383, 0.3241], ["C", "2i", 0.1868, 0.5941, 0.1803], ["C", "2i", 0.2055, 0.0886, 0.0208], ["C", "2i", 0.2101, 0.4615, 0.1977], ["C", "2i", 0.2364, 0.9634, 0.043], ["C", "2i", 0.2547, 0.5174, 0.9686], ["C", "2i", 0.2585, 0.355, 0.0978], ["C", "2i", 0.281, 0.5494, 0.8524], ["C", "2i", 0.28, 0.3814, 0.9763], ["C", "2i", 0.2948, 0.2216, 0.1197], ["C", "2i", 0.3253, 0.4504, 0.7455], ["C", "2i", 0.3271, 0.281, 0.866], ["C", "2i", 0.3449, 0.3155, 0.753], ["C", "2i", 0.3591, 0.9694, 0.1637], ["C", "2i", 0.417, 0.227, 0.2417], ["C", "2i", 0.4495, 0.1013, 0.2627], ["H", "2i", 0.049, 0.067, 0.3062], ["H", "2i", 0.0161, 0.6685, 0.3102], ["H", "2i", 0.0794, 0.6541, 0.5617], ["H", "2i", 0.0756, 0.9078, 0.5703], ["H", "2i", 0.1074, 0.7955, 0.2484], ["H", "2i", 0.1067, 0.0842, 0.9286], ["H", "2i", 0.1376, 0.314, 0.487], ["H", "2i", 0.1712, 0.9047, 0.7388], ["H", "2i", 0.1623, 0.8607, 0.968], ["H", "2i", 0.2374, 0.7519, 0.3865], ["H", "2i", 0.2651, 0.6544, 0.85], ["H", "2i", 0.3432, 0.4741, 0.6553], ["H", "2i", 0.349, 0.1779, 0.8704], ["H", "2i", 0.3803, 0.8708, 0.1801], ["H", "2i", 0.4864, 0.3292, 0.3207], ["H", "2i", 0.4549, 0.8933, 0.6428], ["O", "2i", 0.056, 0.3226, 0.2883], ["O", "2i", 0.2519, 0.5167, 0.4442], ["N", "2i", 0.2083, 0.6198, 0.0694], ["Cl", "2i", 0.3907, 0.1891, 0.6117]], "relaxed_in": "r²SCAN+rVV10", "starting_structure": "a measured one from the Crystallography Open Database"}, "ground_state": {"method": "r²SCAN+rVV10", "program": "dft", "energy_above_hull_meV_per_atom": 213, "magnetic_order": "none"}, "notes_on_the_results": {"notes": ["By Löwdin's projections, Cl's p orbital along the axis of Vzz holds 1.28 electrons, and the two across it 1.94 each on average. These counts move charge from anions to cations, so they compare only between sites with like neighbours, and to about 0.03 electron. In our tests such counts followed large changes of a gradient, but not always those of about 10%.", "Where the asymmetry is near 1, Vzz's sign and axis say little.", "The remaining notes are on the crystal's structure and ground state.", "Its volume ends 8% smaller than in the measured structure from which it began. The calculation leaves out thermal and zero-point expansion."]}, "run_times": {"this_property": ["r²SCAN+rVV10 single point with electric field gradients (78 atoms, 60 k-points): 28 s on 16 vCPUs (AMD EPYC).", "r²SCAN+rVV10 single point (78 atoms, 60 k-points): 71 s on 16 vCPUs (AMD EPYC).", "Together these used 26 vCPU-minutes."]}}